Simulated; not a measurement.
{"formula": "Nd3UO6Cl3", "space_group": "P6_3/m", "property": "large polarons", "method": {"name": "r²SCAN, by Fröhlich's model and Feynman's solution of it, from the band masses, the Born charges and the vibrations at Γ", "program": "our DFT code", "known_error": "In our tests on six simple semiconductors and halides, the electrons' coupling lay within 20% of the value that follows from measurements in five (listed by Devreese, arXiv:cond-mat/0004497) and was half of it in CuCl (whose measured phonon we took from memory), and holes, edges of d or f bands and compounds of Pb, Bi or Po weren't tested; none of those tests used our PAW files with 4f in the core."}, "notes": ["Spin–orbit coupling is left out. Where an edge is made of the levels of U, other than s levels, it can change that carrier's mass severalfold, and the other values change with the mass.", "With 4f held in the core, the band edges are those of the other electrons, and the real crystal may have a 4f level between them.", "Masses are in electron masses, at the polar phonons' energy from each band edge, and α is the Fröhlich coupling. The model leaves out short-range forces, which can trap a carrier whatever its α.", "The remaining notes are on the crystal's structure and ground state.", "Nd is calculated as trivalent, with its 4f electrons held in the core, so their moment and levels are left out. Its PAW file is pslibrary's, regenerated with an added f projector that was set by agreement with VASP.", "Where empty 5f levels set the gap, that in r²SCAN can be far narrower than a hybrid functional's, and we haven't tested it against measurement.", "With spin–orbit coupling a gap in r²SCAN is usually too narrow, so it needn't be nearer the real one than the gap without.", "The ground state's values with spin–orbit coupling are our DFT code's without it, plus the changes that VASP finds in r²SCAN, since our DFT code can't add it with our PAW files that hold 4f electrons in the core."], "caution": "The crystal's structure or ground state is in some doubt; see the notes after the results.", "structure": {"cell": {"a": 9.412, "c": 5.552}, "sites": [["Nd", "6h", 0.4047, 0.0905, 0.25], ["U", "2c", "1/3", "2/3", 0.25], ["O", "12i", 0.151, 0.5164, 0.006], ["Cl", "6h", 0.0587, 0.8104, 0.25]], "relaxed_in": "r²SCAN", "starting_structure": "a calculated one from the Materials Project"}, "values": {"electron_frohlich_coupling": 6.05, "electron_polaron_binding_meV": null, "electron_polaron_mass_m_e": null, "hole_frohlich_coupling": 3.18, "hole_polaron_binding_meV": 153, "hole_polaron_mass_m_e": 2.3, "mean_longitudinal_polar_phonon_meV": 46}, "ground_state": {"method": "r²SCAN", "program": "our DFT code", "energy_above_hull_meV_per_atom": 0, "magnetic_order_without_4f_moments": "none"}, "notes_on_the_results": {"notes": ["ε∞ is 4.68 and ε₀ is 20.5, and 1/ε∞ − 1/ε₀, as a mean over directions, is 0.165. The longitudinal polar modes that screen most lie between 21 and 74 meV. One mean stands for them only roughly.", "Electrons, at Γ: the conductivity mass is 4.5, and α uses ⟨√m⟩² = 4.3. Summed over the polar modes, α is 6.05, and with a mean phonon of 46 meV the length √(ħ/2mω) is 4.4 Å. The polaron is bound by 312 meV, and its mass is 38. The polaron's binding and mass count as no value, since so strongly coupled a carrier may well trap itself and hop, which a large polaron's model doesn't describe.", "Holes, at Γ: the conductivity mass is 1.2, and α uses ⟨√m⟩² = 1.2. Summed over the polar modes, α is 3.18, and with a mean phonon of 46 meV the length √(ħ/2mω) is 8.4 Å. The polaron is bound by 153 meV, and its mass is 2.3.", "The remaining notes are on the crystal's structure and ground state.", "The ground state's band edges weren't searched for again with spin–orbit coupling, so its gap with that may be too wide."]}, "run_times": {"this_property": ["Our DFT code, r²SCAN DFPT Γ-point phonons, permittivity and Born charges with their ground state (26 atoms, 45 k-points, 96-point k-mesh for the field's response in a reduced basis): 18 min on 16 vCPUs (Intel Xeon).", "Our DFT code, r²SCAN single point with band energies (26 atoms, 36 k-points, bands at 49 k-points): 29 s on 16 vCPUs (Intel Xeon).", "Together these used 4.8 vCPU-hours."]}}